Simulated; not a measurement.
{"formula": "CrMnB2", "space_group": "Amm2", "property": "magnetic ground state among collinear orders", "method": {"name": "r²SCAN", "program": "dft", "known_error": "On metals of V to Ni other than oxides and halides in our tests, it told rightly whether a magnet has a net moment or is an antiferromagnet in 82 of 96, made strong magnets' net moments 14% too large on average, and gave moments to 13 of 22 that have no magnetic order. Its competing phases and elements may have used any of our builds. Put on one zero, their energies agreed within 0.13 meV per atom in nine of ten, but about one magnetic run in fifty ended in another state."}, "notes": ["The moments are spins alone, and a site's is that within a sphere whose radius is about 0.4 of its atom's shortest bond.", "A label such as B2 counts that element's sites, in the structure's order.", "r²SCAN puts the magnetic metals Cr, Fe and Co too low in energy beside many of their compounds, so one that has been made can seem unstable, most of all where that element is among its competing phases.", "Plain r²SCAN's moments in the antiferromagnetic metals that we tested were about right where the measured ones are large, but 1 to 2 μB too high where those are about 2 μB or less. Plain r²SCAN also gives moments, small or large, to many metals that have no magnetic order."], "caution": "Some of these results are doubtful; see the notes after them.", "structure": {"cell": {"a": 2.908, "b": 2.979, "c": 7.732}, "sites": [["Cr", "2a", 0, 0, 0], ["Mn", "2b", 0.5, 0, 0.2867], ["B", "2a", 0, 0, 0.7091], ["B", "2b", 0.5, 0, 0.5757]], "relaxed_in": "r²SCAN", "starting_structure": "a calculated one from the Materials Project"}, "values": {"magnetic_order": "antiferromagnetic", "kind_of_order_is_decided_in_this_method": true, "net_moment_μB_per_formula_unit": 0.0, "site_moments_μB": {"Mn": [2.35, -2.35], "B2": [0.04, -0.04]}, "list_of_orders": [{"order": "the ground state's order (spins opposed in all of the Mn–Mn pairs at 2.93 Å, none at 2.97 Å, none at 4.15 Å and all at 4.17 Å)", "energy_meV_per_magnetic_atom": -25}, {"order": "parallel spins", "energy_meV_per_magnetic_atom": 0}, {"order": "spins opposed in none of the Mn–Mn pairs at 2.93 Å, none at 2.97 Å, all at 4.15 Å and none at 4.17 Å", "energy_meV_per_magnetic_atom": 44}, {"order": "spins opposed in all of the Mn–Mn pairs at 2.93 Å, all at 2.97 Å, half at 4.15 Å and none at 4.17 Å", "energy_meV_per_magnetic_atom": 91}]}, "ground_state": {"method": "r²SCAN", "program": "dft", "energy_above_hull_meV_per_atom": 11}, "notes_on_the_results": {"notes": ["By their coarse meshes of k-points, the list's energies can be several meV off.", "Spins are opposed in all of the Mn–Mn pairs at 2.91 Å and in none at 2.98 Å. The spins form alternating (100) layers, 2.9 Å apart.", "This is the lowest state found from 16 collinear starts. The list's distances and energies, per Mn, are from rougher runs with fewer k-points, on the structure relaxed from parallel spins. With the two compared states relaxed and with the full k-points, this state lies 28 meV per Mn below parallel spins. The list leaves out further states, from +134 up."]}}